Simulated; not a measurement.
{"formula": "SrRuSb2", "space_group": "P4/nmm", "property": "optical response and colour of a metal", "method": {"name": "r²SCAN+rVV10", "program": "dft", "known_error": "In our tests on 21 metals, its reflectance near 633 nm missed the measured one by 4 percentage points in the median, but by 19 to 28 in copper, TiN and AuAl₂, and in an earlier test by 38 in VN."}, "notes": ["The spectrum is that of independent particles, without local fields or spin–orbit coupling. The free electrons' damping isn't calculated, but taken as 0.1 eV. The transitions between bands are smeared by 0.1 eV, and their lifetimes, which would smooth peaks and dips, are left out.", "A reflectance is a flat surface's at normal incidence, and the colour is that of its mirror reflection in daylight. They and ε are means over polarisations. The film is free-standing and has that mean ε, and the sunlight is AM1.5G. The sphere is far smaller than the wavelength, and a value for a range is a mean over photon energy.", "The lowest plasmon is taken as the first energy at which ε₁ rises through zero with an ε₂ under 2, or under 5 if that zero is sharp. The strongest peak of energy loss can lie far higher. Over 8 eV ε₁ often grazes zero, so the plasmon can be many eV wide, and another zero could have counted. Its energy hasn't been tested against measurement."], "structure": {"origin_choice": 2, "cell": {"a": 4.387, "c": 10.895}, "sites": [["Sr", "2c", 0.25, 0.25, 0.253], ["Ru", "2a", 0.75, 0.25, 0], ["Sb", "2b", 0.75, 0.25, 0.5], ["Sb", "2c", 0.25, 0.25, 0.8734]], "relaxed_in": "r²SCAN+rVV10", "starting_structure": "a calculated one from the Alexandria database"}, "values": {"unscreened_plasma_energy_of_free_electrons_eV": 4.92, "least_unscreened_plasma_energy_over_polarisations_eV": 0.89, "polarisation_of_plasmon_and_onset": "across c", "lowest_plasmon_eV": 14.21, "interband_onset_eV": null, "reflectance_percent": {"450 nm": 46, "550 nm": 46, "633 nm": 55, "650 nm": 56}, "permittivity_at_633_nm": {"ε1": -5.7, "ε2": 12}, "interband_ε2": {"0.5 eV": 6.8, "0.75 eV": 12, "1 eV": 16, "1.25 eV": 23, "1.5 eV": 23, "2 eV": 11, "3 eV": 6.4, "5 eV": 9.3}, "plasmonic_quality_−ε1/ε2_at_633_nm": 0.47, "colour_CIELAB": {"L*": 75, "a*": 6, "b*": 3, "C*": 6}, "sunlight_absorbed_by_an_opaque_piece_percent": 43, "daylight_through_a_10_nm_film_percent": 39, "width_of_hyperbolic_range_eV": 0.43, "absorption_of_a_small_sphere_in_water_um2_per_um3": {"400 to 700 nm": 21, "700 to 1350 nm": 5.2}, "mean_interband_ε2_from_800_to_2500_nm": 17}, "ground_state": {"method": "r²SCAN+rVV10", "program": "dft", "energy_above_hull_meV_per_atom": 79, "magnetic_order": "none"}, "notes_on_the_results": {"notes": ["The free electrons' plasma energy is 4.92 eV (6.0 across c and 0.9 along c). The plasmon is given for light polarised across c, where the crystal conducts best. That polarisation's ε₁ first rises through zero at 4.50 eV, but with an ε₂ of 3.7 that is too damped to count as a plasmon. With such a loss a zero counts only if its width is under a fifth of its energy, and this one's width is 1.13 eV. The lowest zero that is sharp, or has little loss, is the plasmon at 14.21 eV.", "Up to 8 eV, the mean ε₂ of the transitions between bands has local peaks of 26 at 1.4 eV, 5.8 at 4.0 eV and 9.2 at 5.1 eV. For light polarised across c, the ε₂ of the transitions between bands is already over 1 at 0.3 eV, the lowest energy that is looked at, so no onset is given. A clear window, in which it stays under 1 just above the plasmon, is looked for only where the plasmon lies under 5 eV.", "At 633 nm, by axis, ε is −8.8 + 14i across c and 0.61 + 8.0i along c. Depending on the polarisation, it reflects 63% across c and 37% along c, a contrast of 26 points.", "Between 0.5 and 5 eV, a small sphere of it in water absorbs with its most prominent peak at 4.24 eV, where its cross-section for each volume is 61 μm² per μm³ and ε is −1.4 + 4.3i for the polarisation that absorbs most. The sphere's plasmon needs ε₁ near −3.5 and a small ε₂.", "From 0.34 eV to 0.77 eV the crystal is hyperbolic: ε₁ is negative for one polarisation and positive for another, and in both larger in size than ε₂. The loss matters least at 0.52 eV, where ε is −114 + 33i across c and 12 + 2.5i along c. Its lower end is set by the positive ε₁, and just beyond it ε is 6.9 + 7.6i along c. Its upper end is set by the negative ε₁, and just beyond it ε is −28 + 30i across c."]}, "run_times": {"this_property": ["r²SCAN+rVV10 single point with independent-particle optics (8 atoms, 294 k-points, 147-point k-mesh for the optics, 136 bands, k·p interpolation between the k-points): 1.7 min on 4 vCPUs (AMD EPYC)."]}}